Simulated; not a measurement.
{"formula": "Ag2CdSiS4", "space_group": "Pmn2_1", "property": "vacancy", "of": {"defect": "Cd vacancy", "charge": 0}, "method": {"name": "r²SCAN supercell, relaxed in a fixed cell", "program": "dft", "known_error": "In 25 pure metals the vacancy's energy was 0.3 eV from the measured one on average and up to 1.1 eV off, and five vacancies other than O's in compounds with a gap were 0.2 to 1.1 eV too low; no alloy or metallic compound was checked, and of magnetic compounds only two oxides, whose O vacancies were 0.3 and 0.9 eV too high."}, "notes": ["It is in a supercell of 64 atoms that repeats every 12.3 Å.", "In the compound the chemical potential of Cd is at most its element's, and wherever it is lower, the vacancy costs less by as much.", "A hybrid might put the form with bonded anions lowest, since a functional without exact exchange favours holes that are spread out. HSE with 34.5% exact exchange and spin–orbit coupling puts the Te–Te pair of CdTe's Cd vacancy 0.52 eV under the tetrahedral form (Kavanagh et al., arXiv:2103.00984).", "This functional tends to spread holes that may really be localised, with a distortion and a deep level, and no starting structure was made to localise a single one.", "Only the neutral defect was calculated, though in a crystal with a gap a charged one may cost less.", "The remaining notes are on the crystal's structure and ground state.", "r²SCAN puts Cu's and Ag's filled d levels too high, so such a compound's gap is typically 0.6 to 1.1 eV too narrow, and can close."], "caution": "Some of these results are doubtful; see the notes after them.", "structure": {"cell": {"a": 7.649, "b": 7.043, "c": 6.607}, "sites": [["Ag", "4b", 0.2397, 0.1732, 0], ["Cd", "2a", 0, 0.3631, 0.4813], ["Si", "2a", 0, 0.6766, 0.9833], ["S", "2a", 0, 0.3945, 0.8677], ["S", "2a", 0, 0.6814, 0.3056], ["S", "4b", 0.2263, 0.828, 0.8799]], "relaxed_in": "r²SCAN", "starting_structure": "a calculated one from the Materials Cloud three-dimensional crystals database, as copied in the data set Massive Atomic Diversity"}, "values": {"formation_energy_with_its_atom_put_in_its_element_eV": 2.91, "the_same_with_no_atom_moved_eV": 3.39, "element_as": "hcp Cd (space group P6_3/mmc)", "change_of_net_moment_muB": 0.0}, "ground_state": {"method": "r²SCAN", "program": "dft", "energy_above_hull_meV_per_atom": 0, "magnetic_order": "none"}, "notes_on_the_results": {"notes": ["Relaxing moves the nearest atoms: 4 S by 0.05 to 0.29 Å inwards. The distances that shorten by 0.4 Å or more, to under 3.6 Å, are 1 Ag–Ag from 3.67 to 3.20 Å and 1 Ag–Ag from 3.98 to 3.35 Å.", "The crystal's gap in r²SCAN is 1.52 eV, and the vacancy leaves 2.0 holes in the valence band or near it. Electrons or holes crowd the band of so small a cell, and an estimate of that, 0.18 eV, has been taken off the energy. Even so, the vacancy's energy can lie 0.5 eV from a lone one's.", "A learned potential (PET-OMat) gave DFT its first guess, and found no other low minimum by pushing the atoms around this vacancy. From the undistorted crystal, DFT reached the same energy. Four further starting structures for DFT had a new bond between two of the vacancy's anions. Those gave no clearly lower form. Also relaxed: the same site from a starting structure with bonded anions, 0.77 eV higher (its largest move is S's 1.09 Å and its shortest new contact is S–S at 2.13 Å)."]}, "run_times": {"this_property": ["The learned potential PET-OMat, relaxations of a supercell with a vacancy (63 atoms, 1 defect position): 33 s on 16 vCPUs (Intel Xeon).", "r²SCAN relaxation in a fixed cell, 8 runs (4 k-points): from 26 s (64 atoms, 6 steps) to 68 s (63 atoms, 12 steps) on 16 vCPUs (AMD EPYC), summing to 6.8 min.", "r²SCAN single point, 13 runs (63 atoms): from 28 s to 39 s (both of those: 4 k-points, spin-polarised) on 16 vCPUs (AMD EPYC), summing to 7.1 min.", "r²SCAN single point, 3 runs: from 10 s (16 atoms, 16 k-points) to 28 s (63 atoms, 4 k-points) on 4 vCPUs (AMD EPYC), summing to 59 s.", "Together these used 3.9 vCPU-hours.", "Its runs, timed or not, include those on the perfect crystal, but not any shared ones behind its element's energy."]}}